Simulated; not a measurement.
{"subject": "A step of wet etching: the Si–Si bond of Si(OSiH₃)(SiH₃)₂–SiH₃, attacked in water by water, with 3 further water molecules", "context": "The cluster is a free molecule that stands for one site of silicon under its native oxide, with no lattice to hold it. The etchant is met in rinses and every aqueous bath. Clusters and etchants are crossed systematically, so this needn't be a workable etch, and one step's rate isn't a film's etch rate.", "cluster_smiles": "[SiH3]O[Si:1]([SiH3])([SiH3])[SiH3:2]", "etchant_smiles": "[OH2:3]", "numbered_atoms": "1 is the centre, 2 leaves it, and 3 or an atom like it attacks. Protons on N, O, S and halogens are free to move, so the names are of the starting forms.", "total_charge": 0, "method": {"search": "A learned potential (OrbMol-v2), with a correction for the solvent that we fitted to DFT, searched at random for the complexes, intermediates and saddles, with protons passing directly or by way of the other molecules. It kept only paths on which the named etchant breaks the named bond, though a water may bind the centre too, and which leave the cluster's other bonds whole. So an attack by another of the molecules, on another bond or on a capping group may be faster. Most of that search ran on a quicker network that we taught to copy the potential, which then refined the lowest. All structures are closed shells, so no path by way of radicals, or of the solid's own electrons and holes, was searched.", "structures_and_vibrations": "B3LYP-D4 in PySCF, in a C-PCM continuum of water with SMD's radii (but at least 2 Å for metals), then converged the lowest candidates, followed each saddle downhill to both its ends by relaxations in short steps, and gave the vibrations, by differences of its forces. Its basis is def2-SVP on H to F, and def2-TZVP on heavier atoms without the main groups' f functions, with diffuse functions on N, chalcogens and halogens. Every structure, vibration and energy here is from DFT or beyond. ", "energies": "Final energies are single points by PySCF, in the def2-TZVPD basis with density fitting, in SMD's continuum of water at 25 °C, with SMD18's radii for Br and I and at least 2 Å for each metal. Elements past Kr have def2's scalar-relativistic core potentials, and there is no other relativity, no spin–orbit coupling and no counterpoise correction. The second continuum is C-PCM, with 1.2 times the van der Waals radii (1.32 Å for H, and at least 2.4 Å for metals) and no surface tensions. The values in a vacuum are on the same structures. There most ions with two or more negative charges don't bind their last electrons, which only the basis holds in. CCSD(T) is a composite estimate of its basis limit in a vacuum, with ωB97M-V's solvation energy added: Hartree–Fock in quadruple zeta, MP2's correlation extrapolated from triple and quadruple zeta (both by PySCF), and Psi4's DLPNO-CCSD(T) less its local MP2 in triple zeta, with its normal cut-offs, but for a tight one on pairs and looser ones on triples. The bases are jun-cc-pV(n+d)Z for H, B to F and Al to Cl, cc-pwCVnZ for the d block, and aug-cc-pwCVnZ less its highest diffuse shell for the heavier p block, with core potentials from Cu on. The d block's outer cores and the heavier p block's d shells are correlated, and other cores are frozen. On 14 small reactions of ours, the local approximation was 0.014 eV (0.6% of their mean size) from canonical CCSD(T) on average, and at most 0.04 eV (3%), and bound every complex a little too weakly.", "charges_and_bond_orders": "Charges, Wiberg's bond orders (both in intrinsic atomic orbitals) and frontier levels are ωB97M-V's in SMD. Atoms are numbered by their lines in that point's own structure, and angles are in degrees.", "free_energies": "A free energy adds to each method's energy the zero-point and thermal terms of a rigid rotor and harmonic oscillator, with Grimme's free-rotor entropy for soft modes, at 1 mol/L. Each state is the lowest arrangement that was found for it, with no symmetry number or entropy of conformers, so values are for one bond. Changes of conformer and of hydrogen bonds, the moves of protons away from an intermediate's centre or within the reactants' and products' complexes, and a metal's uptake of water are all taken to be fast.", "barriers_and_rates": "The barrier is the largest rise in free energy along the path, from the separate reactants, their complex, or any intermediate that is reached before that rise's top. B3LYP-D4, with estimated thermal terms, judges which minima off the path are so reached. But where such a minimum seemed deep enough to raise the barrier, and its way in lay within about 30 kJ/mol of that top, ωB97M-V at 25 °C settles it for all methods. Every method's barrier is along the path that is lowest by ωB97M-V, which needn't be its own lowest. Rates are Eyring's, with no tunnelling or recrossing. The continuum is that of pure water at 25 °C at every temperature, which is a rough stand-in for a hot or concentrated bath, and its own entropy is counted in the energy. Bringing molecules together costs a gas's entropy here, so a barrier from the separate reactants probably grows too fast with temperature, by roughly 15 kJ/mol in 100 K, and these rates give no reliable activation energy."}, "known_errors": "These calculations missed their check against measurements, in every method. On 31 measured rates of molecules in water, ωB97M-V's barriers are 13 kJ/mol (17%) off on average, which is over a hundredfold in rate. It orders 49 of 53 clearly different pairs of molecules' rates rightly, but its differences are about as far off as the measured ones are large. Against 19 etch rates of Si, Ge and their compounds, each taken as one site's barrier, it's 27 kJ/mol (30%) off, and orders only 16 of 21 clear pairs rightly, so it doesn't predict selectivities. Its 22 activation energies are 30 kJ/mol (51%) too low on average. No molecule tested an oxidation, fluoride's attack on Si, or any bond of Si or Ge but Si–O, and nothing tested HfO₂, ZrO₂, a low-k film or any III–V compound but AlN. For Si–Si and Si–H bonds, ωB97M-V's barriers are 4 kJ/mol (5%) off on average against five etch rates of silicon, in baths with no oxidant. In our own tests, three new searches in place of the one, with an earlier and less thorough way of following them up, moved 102 barriers by 4 kJ/mol (6%) on average, 13 of them by over 10, and by at most 26. Converging and vibrating the structures again in a triple-zeta basis on every atom moved 21 smaller cases' barriers by 1.2 kJ/mol (1.4%) on average, and by at most 4. The forces leave out the grid's response. Adding it, on a finer grid, moved 34 structures' free energies by 0.3 kJ/mol on average (0.4% of a typical barrier), and by at most 3.", "separate_reactants": {"about": "The zero of every level is the cluster alone at 1 mol/L, and the etchant together with its waters at 13.8 mol/L, which is pure water's 55.3 shared among such clusters, each in the continuum.", "cluster": {"centre": "Si3", "centre's_charge": 0.5, "centre's_neighbours": [{"atoms": "Si3–Si6", "group": "SiH₃, which leaves", "length_ang": 2.354, "bond_order": 0.96, "charge": 0.36}, {"atoms": "Si3–O2", "group": "O(Si)", "length_ang": 1.665, "bond_order": 0.71, "charge": -1.0, "hydrogen_bonds_accepted": 0, "angle_from_the_leaving_atom": 110}, {"atoms": "Si3–Si4", "group": "SiH₃", "length_ang": 2.354, "bond_order": 0.96, "charge": 0.36, "angle_from_the_leaving_atom": 109}, {"atoms": "Si3–Si5", "group": "SiH₃", "length_ang": 2.349, "bond_order": 0.97, "charge": 0.39, "angle_from_the_leaving_atom": 110}], "highest_filled_eV": -9.349, "lowest_empty_eV": 0.7}, "etchant_with_its_waters": {"molecules": "4 H₂O", "highest_filled_eV": -11.552}}, "mechanism": "associative: the centre takes a new group, and the bond breaks afterwards", "lowest_path_found": [{"point": "the reactants' complex", "molecules": "Si₅H₁₂O + 4 H₂O", "free_energy_at_25_C_kJ_per_mol": {"ωB97M-V": 25.3, "PBE0-D3(BJ)": 22.8, "r²SCAN-D4": 24.7, "LC-ωPBE-D3(BJ)": 24.4, "ωB97M-V in C-PCM": 32.2}, "energy_without_thermal_terms_by_ωB97M-V_kJ_per_mol": -24.2, "centre": "Si3", "centre's_charge": 0.47, "centre's_neighbours": [{"atoms": "Si3–Si6", "group": "SiH₃, which leaves", "length_ang": 2.353, "bond_order": 0.96, "charge": 0.38}, {"atoms": "Si3–O2", "group": "O(Si)", "length_ang": 1.681, "bond_order": 0.7, "charge": -0.99, "hydrogen_bonds_accepted": 1, "angle_from_the_leaving_atom": 109}, {"atoms": "Si3–Si4", "group": "SiH₃", "length_ang": 2.35, "bond_order": 0.96, "charge": 0.38, "angle_from_the_leaving_atom": 110}, {"atoms": "Si3–Si5", "group": "SiH₃", "length_ang": 2.356, "bond_order": 0.96, "charge": 0.37, "angle_from_the_leaving_atom": 109}]}, {"point": "saddle 1", "what": "Between the two ends of its descents, Si3–O7 forms, H25 moves from O10 to O8 and H30 moves from O7 to O10.", "unstable_mode_per_cm": "172i", "that_mode_mostly_changes": ["O10–H25", "O8–H25"], "free_energy_at_25_C_kJ_per_mol": {"ωB97M-V": 98.1, "PBE0-D3(BJ)": 94.7, "r²SCAN-D4": 87.1, "LC-ωPBE-D3(BJ)": 97.2, "ωB97M-V in C-PCM": 108.7}, "energy_without_thermal_terms_by_ωB97M-V_kJ_per_mol": 45.0, "centre": "Si3", "centre's_charge": 0.55, "centre's_neighbours": [{"atoms": "Si3–Si6", "group": "SiH₃, which leaves", "length_ang": 2.349, "bond_order": 0.95, "charge": 0.35}, {"atoms": "Si3–O2", "group": "O(Si)", "length_ang": 1.804, "bond_order": 0.49, "charge": -1.05, "hydrogen_bonds_accepted": 0, "angle_from_the_leaving_atom": 97}, {"atoms": "Si3–Si4", "group": "SiH₃", "length_ang": 2.349, "bond_order": 0.95, "charge": 0.35, "angle_from_the_leaving_atom": 121}, {"atoms": "Si3–Si5", "group": "SiH₃", "length_ang": 2.346, "bond_order": 0.95, "charge": 0.37, "angle_from_the_leaving_atom": 119}, {"atoms": "Si3–O7", "group": "OH", "length_ang": 2.023, "bond_order": 0.35, "charge": -0.85, "hydrogen_bonds_accepted": 2, "angle_from_the_leaving_atom": 85}], "other_changing_bonds": [{"atoms": "O7–H30", "length_ang": 1.554, "bond_order": 0.19}, {"atoms": "O8–H25", "length_ang": 1.111, "bond_order": 0.53}, {"atoms": "O10–H25", "length_ang": 1.341, "bond_order": 0.31}, {"atoms": "O10–H30", "length_ang": 1.027, "bond_order": 0.66}]}, {"point": "intermediate 1", "what": "an adduct", "molecules": "Si₅H₁₃O₂⁻ + H₃O⁺ + 2 H₂O", "free_energy_at_25_C_kJ_per_mol": {"ωB97M-V": 97.9, "PBE0-D3(BJ)": 95.1, "r²SCAN-D4": 87.5, "LC-ωPBE-D3(BJ)": 97.6, "ωB97M-V in C-PCM": 108.3}, "energy_without_thermal_terms_by_ωB97M-V_kJ_per_mol": 45.4, "centre": "Si3", "centre's_charge": 0.55, "centre's_neighbours": [{"atoms": "Si3–Si6", "group": "SiH₃, which leaves", "length_ang": 2.35, "bond_order": 0.95, "charge": 0.35}, {"atoms": "Si3–O2", "group": "O(Si)", "length_ang": 1.805, "bond_order": 0.49, "charge": -1.05, "hydrogen_bonds_accepted": 0, "angle_from_the_leaving_atom": 96}, {"atoms": "Si3–Si4", "group": "SiH₃", "length_ang": 2.349, "bond_order": 0.95, "charge": 0.35, "angle_from_the_leaving_atom": 121}, {"atoms": "Si3–Si5", "group": "SiH₃", "length_ang": 2.346, "bond_order": 0.95, "charge": 0.37, "angle_from_the_leaving_atom": 119}, {"atoms": "Si3–O7", "group": "OH", "length_ang": 2.018, "bond_order": 0.35, "charge": -0.85, "hydrogen_bonds_accepted": 2, "angle_from_the_leaving_atom": 85}]}, {"point": "saddle 2", "what": "Between the two ends of its descents, Si3–Si6 breaks.", "unstable_mode_per_cm": "54i", "that_mode_mostly_changes": ["Si3–Si6"], "free_energy_at_25_C_kJ_per_mol": {"ωB97M-V": 107.3, "PBE0-D3(BJ)": 107.4, "r²SCAN-D4": 106.5, "LC-ωPBE-D3(BJ)": 119.9, "ωB97M-V in C-PCM": 122.3}, "energy_without_thermal_terms_by_ωB97M-V_kJ_per_mol": 57.8, "centre": "Si3", "centre's_charge": 1.03, "centre's_neighbours": [{"atoms": "Si3–Si6", "group": "SiH₃, which leaves", "length_ang": 3.552, "bond_order": 0.1, "charge": -0.25}, {"atoms": "Si3–O2", "group": "O(Si)", "length_ang": 1.652, "bond_order": 0.72, "charge": -1.0, "hydrogen_bonds_accepted": 0, "angle_from_the_leaving_atom": 171}, {"atoms": "Si3–Si4", "group": "SiH₃", "length_ang": 2.359, "bond_order": 0.92, "charge": 0.31, "angle_from_the_leaving_atom": 75}, {"atoms": "Si3–Si5", "group": "SiH₃", "length_ang": 2.35, "bond_order": 0.94, "charge": 0.35, "angle_from_the_leaving_atom": 77}, {"atoms": "Si3–O8", "group": "OH", "length_ang": 1.691, "bond_order": 0.67, "charge": -0.87, "hydrogen_bonds_accepted": 1, "angle_from_the_leaving_atom": 68}]}, {"point": "intermediate 2", "what": "an intermediate with the bond broken and a new group on the centre", "molecules": "Si₄H₁₀O₂ + SiH₃⁻ + H₃O⁺ + 2 H₂O", "free_energy_at_25_C_kJ_per_mol": {"ωB97M-V": 103.3, "PBE0-D3(BJ)": 100.6, "r²SCAN-D4": 93.4, "LC-ωPBE-D3(BJ)": 115.4, "ωB97M-V in C-PCM": 117.4}, "energy_without_thermal_terms_by_ωB97M-V_kJ_per_mol": 54.5, "centre": "Si3", "centre's_charge": 1.01, "centre's_neighbours": [{"atoms": "Si3–Si6", "group": "SiH₃, which leaves", "length_ang": 4.06, "bond_order": 0, "charge": -0.22}, {"atoms": "Si3–O2", "group": "O(Si)", "length_ang": 1.674, "bond_order": 0.68, "charge": -1.0, "hydrogen_bonds_accepted": 1, "angle_from_the_leaving_atom": 101}, {"atoms": "Si3–Si4", "group": "SiH₃", "length_ang": 2.353, "bond_order": 0.94, "charge": 0.33, "angle_from_the_leaving_atom": 68}, {"atoms": "Si3–Si5", "group": "SiH₃", "length_ang": 2.353, "bond_order": 0.94, "charge": 0.34, "angle_from_the_leaving_atom": 146}, {"atoms": "Si3–O8", "group": "OH", "length_ang": 1.655, "bond_order": 0.78, "charge": -0.89, "hydrogen_bonds_accepted": 1, "angle_from_the_leaving_atom": 48}]}, {"point": "saddle 3", "what": "Between the two ends of its descents, H26 moves from O8 to Si6, H27 moves from O10 to O9 and H29 moves from O9 to O8.", "unstable_mode_per_cm": "887i", "that_mode_mostly_changes": ["O8–H26", "Si6–H26"], "free_energy_at_25_C_kJ_per_mol": {"ωB97M-V": 100.0, "PBE0-D3(BJ)": 93.6, "r²SCAN-D4": 81.5, "LC-ωPBE-D3(BJ)": 108.8, "ωB97M-V in C-PCM": 113.2}, "energy_without_thermal_terms_by_ωB97M-V_kJ_per_mol": 62.8, "note": "By ωB97M-V, with the thermal terms, it lies under a neighbouring minimum, and so is no barrier from that side.", "centre": "Si3", "centre's_charge": 1.02, "centre's_neighbours": [{"atoms": "Si3–Si6", "group": "SiH₃, which leaves", "length_ang": 3.995, "bond_order": 0, "charge": -0.07}, {"atoms": "Si3–O2", "group": "O(Si)", "length_ang": 1.68, "bond_order": 0.67, "charge": -1.0, "hydrogen_bonds_accepted": 1, "angle_from_the_leaving_atom": 102}, {"atoms": "Si3–Si4", "group": "SiH₃", "length_ang": 2.357, "bond_order": 0.93, "charge": 0.32, "angle_from_the_leaving_atom": 70}, {"atoms": "Si3–Si5", "group": "SiH₃", "length_ang": 2.354, "bond_order": 0.93, "charge": 0.33, "angle_from_the_leaving_atom": 145}, {"atoms": "Si3–O8", "group": "OH", "length_ang": 1.637, "bond_order": 0.83, "charge": -0.93, "hydrogen_bonds_accepted": 1, "angle_from_the_leaving_atom": 46}], "other_changing_bonds": [{"atoms": "Si6–H26", "length_ang": 1.912, "bond_order": 0.46}, {"atoms": "O8–H26", "length_ang": 1.17, "bond_order": 0.46}, {"atoms": "O9–H27", "length_ang": 1.382, "bond_order": 0.28}, {"atoms": "O10–H27", "length_ang": 1.085, "bond_order": 0.56}]}, {"point": "the products' complex", "molecules": "Si₄H₁₀O₂ + SiH₄ + 3 H₂O", "free_energy_at_25_C_kJ_per_mol": {"ωB97M-V": -70.9, "PBE0-D3(BJ)": -49.8, "r²SCAN-D4": -63.0, "LC-ωPBE-D3(BJ)": -59.6, "ωB97M-V in C-PCM": -67.4}, "energy_without_thermal_terms_by_ωB97M-V_kJ_per_mol": -113.2, "centre": "Si3", "centre's_charge": 1.06, "centre's_neighbours": [{"atoms": "Si3–Si6", "group": "SiH₄, which leaves", "length_ang": 4.21, "bond_order": 0, "charge": 0.56}, {"atoms": "Si3–O2", "group": "O(Si)", "length_ang": 1.653, "bond_order": 0.71, "charge": -1.0, "hydrogen_bonds_accepted": 0}, {"atoms": "Si3–Si4", "group": "SiH₃", "length_ang": 2.356, "bond_order": 0.93, "charge": 0.33}, {"atoms": "Si3–Si5", "group": "SiH₃", "length_ang": 2.354, "bond_order": 0.93, "charge": 0.33}, {"atoms": "Si3–O8", "group": "OH", "length_ang": 1.653, "bond_order": 0.77, "charge": -0.9, "hydrogen_bonds_accepted": 1}]}], "barrier": {"at_25_C_kJ_per_mol": {"ωB97M-V": 107.3, "PBE0-D3(BJ)": 107.4, "r²SCAN-D4": 106.5, "LC-ωPBE-D3(BJ)": 119.9, "ωB97M-V in C-PCM": 122.3}, "range_over_the_methods_kJ_per_mol": 15.8, "that_range_as_percent_of_ωB97M-V's_barrier": 15, "by_ωB97M-V_it_runs": "from the separate reactants to saddle 2", "its_parts_by_ωB97M-V_kJ_per_mol": {"energy_in_a_vacuum": 120.4, "the_continuum": -62.5, "zero_point_energy": 2.0, "thermal_enthalpy": -1.9, "minus_T_times_entropy": 49.3}, "the_same_rise_by_the_structures'_B3LYP-D4_kJ_per_mol": 122.3}, "rates": [{"celsius": 25, "barrier_by_ωB97M-V_kJ_per_mol": 107.3, "log10_of_the_rate_per_second_in_pure_water": {"ωB97M-V": -6.0, "PBE0-D3(BJ)": -6.0, "r²SCAN-D4": -5.9, "LC-ωPBE-D3(BJ)": -8.2, "ωB97M-V in C-PCM": -8.6}}, {"celsius": 80, "barrier_by_ωB97M-V_kJ_per_mol": 116.7, "log10_of_the_rate_per_second_in_pure_water": {"ωB97M-V": -4.4, "PBE0-D3(BJ)": -4.4, "r²SCAN-D4": -4.3, "LC-ωPBE-D3(BJ)": -6.3, "ωB97M-V in C-PCM": -6.6}}, {"celsius": 160, "barrier_by_ωB97M-V_kJ_per_mol": 130.5, "log10_of_the_rate_per_second_in_pure_water": {"ωB97M-V": -2.8, "PBE0-D3(BJ)": -2.8, "r²SCAN-D4": -2.7, "LC-ωPBE-D3(BJ)": -4.3, "ωB97M-V in C-PCM": -4.6}}], "another_path": {"mechanism": "associative: the centre takes a new group, and the bond breaks afterwards", "points": ["the reactants' complex", "saddle 1", "intermediate 1", {"point": "saddle 4", "what": "Between the two ends of its descents, Si3–Si6 breaks, H25 moves from O8 to Si6 and H27 moves from O9 to O8.", "unstable_mode_per_cm": "41i", "that_mode_mostly_changes": ["Si3–Si6", "Si6–H25"], "free_energy_at_25_C_kJ_per_mol": {"ωB97M-V": 117.8, "PBE0-D3(BJ)": 117.7, "r²SCAN-D4": 113.9, "LC-ωPBE-D3(BJ)": 130.7, "ωB97M-V in C-PCM": 131.2}, "energy_without_thermal_terms_by_ωB97M-V_kJ_per_mol": 69.4, "centre": "Si3", "centre's_charge": 1.01, "centre's_neighbours": [{"atoms": "Si3–Si6", "group": "SiH₃, which leaves", "length_ang": 3.552, "bond_order": 0.1, "charge": -0.26}, {"atoms": "Si3–O2", "group": "O(Si)", "length_ang": 1.652, "bond_order": 0.72, "charge": -1.0, "hydrogen_bonds_accepted": 0, "angle_from_the_leaving_atom": 169}, {"atoms": "Si3–Si4", "group": "SiH₃", "length_ang": 2.352, "bond_order": 0.94, "charge": 0.35, "angle_from_the_leaving_atom": 78}, {"atoms": "Si3–Si5", "group": "SiH₃", "length_ang": 2.353, "bond_order": 0.93, "charge": 0.32, "angle_from_the_leaving_atom": 74}, {"atoms": "Si3–O8", "group": "OH", "length_ang": 1.698, "bond_order": 0.65, "charge": -0.84, "hydrogen_bonds_accepted": 2, "angle_from_the_leaving_atom": 67}], "other_changing_bonds": [{"atoms": "Si6–H25", "length_ang": 2.381, "bond_order": 0.12}, {"atoms": "O8–H27", "length_ang": 1.552, "bond_order": 0.17}, {"atoms": "O9–H27", "length_ang": 1.024, "bond_order": 0.65}]}, "the products' complex"], "barrier_at_25_C_kJ_per_mol": {"ωB97M-V": 117.8, "PBE0-D3(BJ)": 117.7, "r²SCAN-D4": 113.9, "LC-ωPBE-D3(BJ)": 130.7, "ωB97M-V in C-PCM": 131.2}}, "net_reaction": {"about": "That bond's reaction with the neutral reagent, between separate molecules in the continuum with no explicit water, each at 1 mol/L but for water, which is pure. Against eight measured equilibria, ωB97M-V's net reactions are 28 kJ/mol (109%) too favourable for the four in which HF replaces a borate's OH, and 6 (47%) off on average for the rest.", "smiles": "O + [SiH3]O[Si]([SiH3])([SiH3])[SiH3] >> O[Si]([SiH3])([SiH3])O[SiH3] + [SiH4]", "free_energy_at_25_C_kJ_per_mol": {"ωB97M-V": -99.6, "PBE0-D3(BJ)": -76.6, "r²SCAN-D4": -91.5, "LC-ωPBE-D3(BJ)": -84.1, "CCSD(T)": -93.0, "ωB97M-V in C-PCM": -103.8}, "energy_without_thermal_terms_by_ωB97M-V_kJ_per_mol": -83.4}, "other_saddles_or_held_points": {"about": "These are the structures' own B3LYP-D4 energies, with no thermal terms, above the reactants' complex. None is on the paths above.", "list": [{"between": ["intermediate 1", "an adduct"], "is_a_saddle": true, "energy_kJ_per_mol": 84.8, "changing_bonds_ang": ["O–H 1.15", "O–H 1.27"]}, {"between": ["intermediate 2", "an adduct"], "is_a_saddle": true, "energy_kJ_per_mol": 106.9, "changing_bonds_ang": ["Si–Si 3.55", "O–H 1.03", "O–H 1.54"]}]}, "starts_in_the_search": 9484, "series": ["Si–SiH₃, with SiH₃ or OSiH₃ on the centre, in which what changes is the number of OSiH₃ groups on the centre", "Si(OSiH₃)(SiH₃)₂–SiH₃ with each etchant"], "structures_ang": {"the separate cluster": ["Si -1.053 0.583 2.616", "O -0.591 -0.292 1.300", "Si 0.070 -0.234 -0.226", "Si 2.271 0.591 -0.116", "Si 0.070 -2.420 -1.088", "Si -1.213 1.175 -1.609", "H 0.110 1.326 3.163", "H -1.571 -0.360 3.632", "H -2.113 1.548 2.233", "H 2.855 0.616 -1.483", "H 2.290 1.974 0.434", "H 3.120 -0.270 0.751", "H -1.315 -2.955 -1.170", "H 0.876 -3.326 -0.227", "H 0.660 -2.408 -2.453", "H -2.615 0.690 -1.710", "H -0.616 1.198 -2.971", "H -1.234 2.564 -1.076"], "the reactants' complex": ["Si 2.755 -1.388 -1.344", "O 1.443 -0.513 -0.829", "Si 0.951 1.093 -0.763", "Si -0.573 1.484 -2.509", "Si 2.799 2.537 -0.993", "Si -0.075 1.499 1.315", "O -3.085 -1.162 -0.160", "O -0.611 -2.281 0.114", "O -0.785 -2.065 2.865", "O -3.310 -1.004 2.578", "H 2.609 -1.710 -2.783", "H 2.802 -2.632 -0.545", "H 3.985 -0.586 -1.135", "H -0.996 2.910 -2.479", "H 0.045 1.193 -3.830", "H -1.778 0.627 -2.349", "H 2.285 3.932 -0.980", "H 3.763 2.369 0.125", "H 3.512 2.300 -2.276", "H -0.114 2.970 1.533", "H -1.462 0.978 1.355", "H 0.710 0.870 2.411", "H -2.167 -1.539 -0.151", "H -2.996 -0.301 -0.595", "H 0.096 -1.695 -0.217", "H -0.563 -2.213 1.098", "H -0.207 -1.382 3.238", "H -1.690 -1.665 2.863", "H -4.019 -1.604 2.855", "H -3.325 -1.024 1.588"], "saddle 1": ["Si 3.155 -0.331 -2.723", "O 2.298 -0.510 -1.353", "Si 0.671 -0.052 -0.724", "Si -0.555 -1.352 -2.249", "Si 1.287 -0.980 1.340", "Si 0.895 2.265 -1.039", "O -1.128 0.406 0.079", "O -2.533 -0.037 3.412", "O -2.474 -1.476 1.336", "O -1.350 1.762 2.257", "H 2.358 0.340 -3.790", "H 3.594 -1.653 -3.248", "H 4.376 0.489 -2.488", "H -1.704 -0.600 -2.835", "H -1.142 -2.545 -1.571", "H 0.258 -1.868 -3.390", "H 0.292 -0.883 2.443", "H 1.607 -2.428 1.173", "H 2.538 -0.333 1.831", "H -0.291 2.853 -1.728", "H 2.098 2.658 -1.830", "H 1.002 2.963 0.276", "H -1.727 0.832 -0.554", "H -1.984 -0.799 0.767", "H -1.966 0.815 2.980", "H -1.997 -0.442 4.116", "H -2.572 -0.715 2.619", "H -3.336 -1.609 0.912", "H -0.470 1.952 2.618", "H -1.199 1.279 1.363"], "intermediate 1": ["Si 3.501 -2.118 -1.003", "O 2.493 -0.860 -0.792", "Si 0.807 -0.571 -0.215", "Si -0.256 -1.866 -1.862", "Si 1.140 1.718 -0.608", "Si 1.130 -1.421 1.952", "O -1.059 -0.136 0.417", "O -2.921 2.992 0.649", "O -1.396 1.759 2.180", "O -2.739 1.202 -1.063", "H 2.861 -3.410 -0.624", "H 4.728 -1.962 -0.174", "H 3.929 -2.224 -2.425", "H -0.974 -0.989 -2.834", "H -1.288 -2.776 -1.284", "H 0.676 -2.714 -2.662", "H -0.028 2.611 -0.382", "H 2.247 2.227 0.254", "H 1.580 1.932 -2.018", "H 0.037 -2.354 2.356", "H 1.123 -0.316 2.955", "H 2.418 -2.153 2.132", "H -1.549 -0.918 0.716", "H -1.233 0.967 1.565", "H -2.906 2.282 -0.152", "H -3.831 3.050 0.989", "H -2.315 2.528 1.392", "H -1.814 1.400 2.978", "H -2.062 0.631 -0.562", "H -2.298 1.491 -1.877"], "saddle 2": ["Si 1.419 1.116 -3.063", "O 0.277 1.523 -1.953", "Si -0.608 1.083 -0.629", "Si 0.752 1.325 1.284", "Si -2.576 2.366 -0.583", "Si -2.489 -0.399 1.995", "O 0.878 -2.315 -0.508", "O -0.955 -0.544 -0.931", "O 3.232 -1.267 -0.620", "O 0.289 -2.931 1.913", "H 1.285 -0.312 -3.441", "H 1.225 1.970 -4.258", "H 2.772 1.349 -2.502", "H 0.877 0.068 2.065", "H 2.129 1.733 0.874", "H 0.215 2.387 2.175", "H -2.891 2.823 0.794", "H -2.418 3.581 -1.437", "H -3.732 1.595 -1.114", "H -1.953 -1.608 2.774", "H -2.197 0.636 3.069", "H -3.963 -0.619 2.307", "H 0.179 -1.616 -0.756", "H 0.683 -2.567 0.470", "H 0.975 -2.643 2.537", "H -1.580 -0.797 -0.193", "H 3.603 -1.312 -1.516", "H 1.799 -1.873 -0.552", "H 3.284 -0.329 -0.376", "H -0.511 -2.427 2.173"], "intermediate 2": ["Si 0.121 -0.404 -2.913", "O -0.158 -0.675 -1.299", "Si -1.352 -0.414 -0.154", "Si -1.415 -2.362 1.164", "Si -3.389 0.084 -1.221", "Si 0.878 -0.006 3.214", "O 2.381 -0.766 0.014", "O -0.940 0.910 0.748", "O 0.608 2.779 -0.434", "O 2.835 1.668 -0.462", "H -1.011 0.371 -3.476", "H 0.238 -1.706 -3.607", "H 1.383 0.357 -3.047", "H -2.046 -3.452 0.367", "H -0.053 -2.812 1.553", "H -2.231 -2.155 2.389", "H -3.363 1.436 -1.839", "H -3.694 -0.918 -2.276", "H -4.476 0.048 -0.206", "H 0.406 -0.949 4.309", "H 1.675 0.961 4.076", "H 2.063 -0.854 2.737", "H 2.212 -0.855 0.975", "H 1.507 -0.900 -0.410", "H 2.677 0.654 -0.240", "H -0.375 0.686 1.599", "H 1.889 2.158 -0.460", "H 0.278 2.933 -1.334", "H -0.023 2.132 -0.018", "H 3.378 2.051 0.250"], "saddle 3": ["Si 0.104 -0.422 -2.929", "O -0.150 -0.682 -1.311", "Si -1.326 -0.397 -0.146", "Si -1.413 -2.374 1.133", "Si -3.373 0.097 -1.200", "Si 0.845 0.046 3.179", "O 2.399 -0.787 -0.032", "O -0.881 0.885 0.771", "O 0.621 2.749 -0.343", "O 2.836 1.673 -0.476", "H -1.044 0.331 -3.489", "H 0.234 -1.728 -3.615", "H 1.354 0.356 -3.089", "H -2.008 -3.464 0.310", "H -0.060 -2.819 1.562", "H -2.262 -2.200 2.342", "H -3.351 1.440 -1.841", "H -3.713 -0.914 -2.238", "H -4.450 0.089 -0.173", "H 0.282 -0.841 4.267", "H 1.572 1.083 4.008", "H 2.031 -0.808 2.750", "H 2.251 -0.892 0.928", "H 1.515 -0.908 -0.440", "H 2.696 0.662 -0.271", "H -0.251 0.607 1.716", "H 1.869 2.162 -0.428", "H 0.274 2.942 -1.229", "H -0.002 2.070 0.060", "H 3.403 2.044 0.223"], "the products' complex": ["Si 0.122 -2.282 -1.982", "O -0.484 -0.926 -1.270", "Si -1.513 -0.314 -0.130", "Si -3.201 -1.902 0.289", "Si -2.331 1.736 -0.947", "Si 2.170 1.096 -1.606", "O 0.286 2.243 1.994", "O -0.695 -0.107 1.292", "O 2.828 1.254 2.134", "O 1.819 -1.264 1.661", "H 1.259 -2.804 -1.186", "H 0.585 -1.927 -3.342", "H -0.940 -3.316 -2.060", "H -2.618 -3.154 0.846", "H -4.178 -1.360 1.271", "H -3.932 -2.241 -0.961", "H -1.229 2.663 -1.313", "H -3.159 1.487 -2.158", "H -3.188 2.395 0.075", "H 3.375 1.956 -1.724", "H 1.481 1.049 -2.918", "H 2.591 -0.271 -1.217", "H 1.236 1.988 2.119", "H -0.025 2.516 2.871", "H 2.131 -1.595 0.805", "H -0.363 0.805 1.553", "H 2.562 0.312 1.989", "H 3.252 1.267 3.006", "H 1.265 1.662 -0.584", "H 0.897 -0.965 1.492"], "saddle 4": ["Si 1.963 -2.349 -0.501", "O 1.373 -1.148 0.455", "Si 0.075 -0.292 1.013", "Si 0.786 0.939 2.887", "Si -1.743 -1.735 1.398", "Si -2.718 1.823 1.600", "O -0.635 -0.725 -2.691", "O -0.256 0.730 -0.303", "O 1.607 1.906 -1.628", "O 1.615 0.401 -3.574", "H 0.870 -3.268 -0.900", "H 2.584 -1.761 -1.712", "H 2.989 -3.096 0.264", "H 2.137 0.476 3.316", "H 0.882 2.390 2.580", "H -0.142 0.747 4.029", "H -1.258 -3.134 1.583", "H -2.685 -1.735 0.247", "H -2.480 -1.348 2.628", "H -3.090 3.287 1.384", "H -4.103 1.224 1.397", "H -2.717 1.835 3.120", "H -1.450 -0.519 -3.173", "H 1.688 1.253 -2.499", "H -1.039 1.281 0.002", "H -0.675 -0.191 -1.868", "H 0.876 1.494 -1.041", "H 2.443 1.868 -1.128", "H 0.773 -0.100 -3.369", "H 2.331 -0.254 -3.516"]}, "run_times": ["search by a learned potential (OrbMol-v2) plus a model of solvation (30 atoms): 650 s on 32 vCPUs (AMD EPYC).", "convergence of saddles, with the descents to their ends, by B3LYP-D4 in C-PCM water, in PySCF, 9 runs (30 atoms): 442 to 2,774 s each on 16 vCPUs (AMD EPYC, Intel Xeon).", "relaxation of the lowest candidates by B3LYP-D4 in C-PCM water, in PySCF, 6 runs (30 atoms): 48 to 669 s each on 16 vCPUs (AMD EPYC, Intel Xeon).", "vibrations by B3LYP-D4 in C-PCM water, in PySCF, 8 runs (30 atoms): 588 to 967 s each on 32 vCPUs (AMD EPYC, Intel Xeon).", "def2-TZVPD single points in PySCF, in four functionals in SMD water, and in ωB97M-V also in C-PCM and a vacuum, 21 runs (3 to 30 atoms): 18 to 1,533 s each on 4 vCPUs (AMD EPYC, Intel Xeon).", "search by a learned potential (OrbMol-v2) plus a model of solvation, 3 runs (12 to 18 atoms): 137 to 287 s each on 16 vCPUs (AMD EPYC).", "relaxation of the lowest candidates by B3LYP-D4 in C-PCM water, in PySCF (18 atoms): 213 s on 8 vCPUs (AMD EPYC).", "vibrations by B3LYP-D4 in C-PCM water, in PySCF, 2 runs (16 to 18 atoms): 168 to 272 s each on 16 vCPUs (AMD EPYC, Intel Xeon).", "relaxation of the lowest candidates by B3LYP-D4 in C-PCM water, in PySCF, 4 runs (3 to 16 atoms): 15 to 224 s each on 4 vCPUs (AMD EPYC).", "vibrations by B3LYP-D4 in C-PCM water, in PySCF, 3 runs (3 to 12 atoms): 7 to 235 s each on 4 vCPUs (AMD EPYC, Intel Xeon).", "search by a learned potential (OrbMol-v2) plus a model of solvation, 2 runs (3 to 5 atoms): 10 to 16 s each on 4 vCPUs (AMD EPYC)."]}